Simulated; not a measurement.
{"step": "O2* → 2 O*", "covered_by": "CO*, 8 in the cell, or 7.8 a nm²", "face": "Ir(111)", "about": "Part of a network of reactions for the thermal atomic layer deposition of Ir on itself. The slab was cut from the crystal at rev-vdW-DF2's lattice (a = 3.859 Å), and is 11.1 Å thick, with its lowest 67% of atoms held. In rev-vdW-DF2's tests of this slab with Cl, CO and an adatom, a finer k-mesh than the energies' moved an energy of adsorption by up to 0.02 eV (1.0%), a wider cell (where the site was the same) by 0.05 eV (2.3%), and more held layers by 0.06 eV (2.9%), where the percentages are of those energies' mean size.", "method": "Plane-wave PAW DFT in our DFT code. rev-vdW-DF2 made the structures and vibrations, from starts that learned potentials proposed, and r²SCAN+rVV10, optB88-vdW and RPBE are single points on those structures. optB88-vdW is close kin to rev-vdW-DF2, so their agreement shows little. RPBE has no dispersion, so it binds large fragments too weakly, to the slab and to each other. A star marks what is adsorbed. Energies are electronic, with no zero-point energy unless they say so. PET-MAD ran with D3 dispersion. The slab is Ir96, with its lowest 64 atoms held, in a cell of 1.03 nm² by 27.5 Å, with a dipole correction. Its k-mesh is 2×2 shifted for structures and 3×3 shifted for energies, which are extrapolated from a Gaussian smearing of 0.2 eV. Each energy had a search for lower electronic states. rev-vdW-DF2's also tested for a magnet, and the other methods have spin only where it found one. In a bond or a structure the slab's atoms are marked (s) and the layer's (l), and z is from the slab's highest atom under the layer alone. Atoms count as bonded within 1.22 times the sum of their covalent radii plus 0.1 Å, and hollows of different stacking aren't told apart. Wavenumbers are with the slab held still, so by the reduced mass the stretch of a bond to one of its atoms is too low, by up to about half where that atom is much the lighter. The layer is held still too, so the stretch of a heavy atom's bond to one of its light atoms can be several times too low. The layer's copies are spectators, and whatever the equation names is added to them. Every structure has that same count, which stay whole on the slab but are arranged anew, and its energy is taken against the layer alone, as its own search arranged it, which needn't be the lowest way. What is added can squeeze the spectators into the rest of a small cell, which can cost more than on a wide face at this coverage. Only a metal atom that is added, bare or in a complex, may bond to spectators, and not if one of its ligands is their like. Any other bond to one counts as another species, and so as another step. Whether such a layer would form, or last at a process's temperature, isn't tested here. Each reactant and product is at its lowest found, in a cell of its own with the whole layer. But O2* was sought by landing the free molecule, so a lower form may lie behind a barrier. A path may pass through such a form, and the values still count from the given one.", "the_layer_alone_in_rev-vdW-DF2": {"copies_by_their_bonds": {"C to 1 Ir": 8}}, "search": "The learned potential PET-MAD began 18 scans and 40 guesses with the bonds half made, tried tops in 112 further arrangements of the spectators, and refined the lowest. DFT tried 3 of its lowest paths, and a lower one may exist. Moves between sites, of the spectators too, are taken to be faster than the step.", "known_errors": ["Against 15 barriers of small molecules on Ru, Rh, Ir and NiAl, derived from measurements (three are those of functionals that match molecular beams, one of them RPBE), the mean absolute error was 0.41 eV (46% of the mean size) in rev-vdW-DF2, 0.50 (55%) in r²SCAN+rVV10, 0.35 (39%) in optB88-vdW and 0.16 (18%) in RPBE. On average rev-vdW-DF2 put the 7 from the gas 0.56 eV (77%) too low, the 5 splittings on the surface 0.29 eV (31%) too low and the 3 recombinations 0.28 eV (22%) too high. In rev-vdW-DF2, 29 differences between them of over 0.2 eV (0.87 on average) were 58% off, and 86% had the right sign. So rev-vdW-DF2 missed our pass mark (0.2 eV and 25%, with differences under 50% off and 85% right in sign). RPBE met it. Trends between faces are barely tested. No measured case had a halogen, a precursor or a large ligand, or was on Mo or a silicide.", "That check is of clean faces. Among spectators only two values were checked, water's binding among O on Ru and CO's barrier to burning among O on Rh (with 0.44 of a layer, against the measured 0.5), and the mean absolute error was 0.18 eV (20% of the mean size) in rev-vdW-DF2, 0.33 (37%) in r²SCAN+rVV10, 0.18 (21%) in optB88-vdW and 0.27 (30%) in RPBE. These are too few for a pass.", "A lower arrangement may exist. A fragment that is no step's reactant has seldom had such a start.", "Of 161 random states and tops on covered faces, a search twice as long from another seed found one lower by over 0.1 eV for 29 (18%), by 1.12 eV at most, and only a higher one for 25. It found one for 1 of the 2 that had none.", "In 14 random cases with no spin in the narrower cells, VASP's r²SCAN+rVV10 gave the saddles' heights over their two ends within 0.008 eV of this program's on average (1.0% of their mean size), and 0.04 eV at worst."], "outcome": "The top is a saddle that was converged on DFT's forces, with a negative curvature along its mode. DFT relaxations from its two sides gave the structures before and after it. Those could stop at 0.05 eV/Å, so either may be a shelf and no true minimum.", "top_above_the_reactants_eV": {"covered": {"rev-vdW-DF2": 0.15, "r²SCAN+rVV10": 0.25, "optB88-vdW": 0.13, "RPBE": 0.2, "range": "0.12 eV, 66% of their mean size (0.12 eV without RPBE)"}, "clean": {"rev-vdW-DF2": 0.13, "r²SCAN+rVV10": 0.22, "optB88-vdW": 0.1, "RPBE": 0.13}}, "top_above_the_free_molecule_eV": {"covered": {"rev-vdW-DF2": -1.16, "r²SCAN+rVV10": -1.06, "optB88-vdW": -1.2, "RPBE": -0.07, "range": "1.13 eV, 130% of their mean size (0.14 eV without RPBE)", "signs": "agree"}, "clean": {"rev-vdW-DF2": -1.46, "r²SCAN+rVV10": -1.32, "optB88-vdW": -1.51, "RPBE": -0.73}}, "top_above_the_products_eV": {"covered": {"rev-vdW-DF2": 2.31, "r²SCAN+rVV10": 2.58, "optB88-vdW": 2.26, "RPBE": 2.16, "range": "0.42 eV, 18% of their mean size (0.32 eV without RPBE)"}, "clean": {"rev-vdW-DF2": 2.5, "r²SCAN+rVV10": 2.8, "optB88-vdW": 2.47, "RPBE": 2.3}}, "reaction_energy_eV": {"covered": {"rev-vdW-DF2": -2.16, "r²SCAN+rVV10": -2.33, "optB88-vdW": -2.13, "RPBE": -1.95, "range": "0.38 eV, 18% of their mean size (0.20 eV without RPBE)", "signs": "agree"}, "clean": {"rev-vdW-DF2": -2.37, "r²SCAN+rVV10": -2.57, "optB88-vdW": -2.37, "RPBE": -2.16}}, "rise_of_the_top_from_the_clean_face_eV": {"rev-vdW-DF2": 0.3, "r²SCAN+rVV10": 0.27, "optB88-vdW": 0.31, "RPBE": 0.67, "range": "0.40 eV, 103% of their mean size (0.04 eV without RPBE)", "signs": "agree"}, "rates": {"about": "By transition-state theory, at kT/h over the highest in free energy of the top and the two sides, with no tunnelling, diffusion or count of equivalent paths. Where two fragments meet, a constant is per site, and is to be multiplied by both coverages. The adsorbate's atoms vibrate harmonically on a rigid slab, with imaginary modes and those under 50 cm⁻¹ raised to that, which understates the entropy of what is loosely bound. They leave out the layer's own vibrations and the entropy of its arrangements.", "°C": [200, 300, 400], "forward": {"rev-vdW-DF2_zero_point_change_to_the_top_eV": -0.03, "rev-vdW-DF2_prefactor_over_the_top_at_300_°C_per_s": "7.2e+12", "log10_rate_constant_per_s": {"rev-vdW-DF2": [11.5, 11.8, 12.0], "r²SCAN+rVV10": [10.5, 10.9, 11.2], "optB88-vdW": [11.7, 11.9, 12.1], "RPBE": [10.9, 11.3, 11.6], "range": [1.2, 1.0, 0.9], "range_without_RPBE": [1.2, 1.0, 0.9]}}, "backward": {"rev-vdW-DF2_zero_point_change_to_the_top_eV": -0.02, "rev-vdW-DF2_prefactor_over_the_top_at_300_°C_per_s": "1.1e+13", "log10_rate_constant_per_s": {"rev-vdW-DF2": [-11.3, -7.0, -4.0], "r²SCAN+rVV10": [-14.2, -9.4, -6.1], "optB88-vdW": [-10.9, -6.7, -3.7], "RPBE": [-9.7, -5.7, -2.9], "range": [4.5, 3.7, 3.2], "range_without_RPBE": [3.3, 2.7, 2.4]}}, "from_the_gas": {"about": "Of an ideal gas that is trapped at every collision, and then either leaves or takes this step, on 15 sites a nm². It assumes a free way to where the path begins, which may be a ready hole in the layer, so the real chance may be orders of magnitude lower.", "collisions_per_site_and_s_at_10_Pa": [14000.0, 13000.0, 12000.0], "log10_chance_per_collision_if_the_way_in_is_free": {"rev-vdW-DF2": [0.0, 0.0, 0.0], "r²SCAN+rVV10": [0.0, 0.0, 0.0], "optB88-vdW": [0.0, 0.0, 0.0], "RPBE": [-3.6, -3.6, -3.6], "range": [3.6, 3.6, 3.6], "range_without_RPBE": [0.0, 0.0, 0.0]}}}, "in_rev-vdW-DF2": {"apart": {"O2*": "O to 1 Ir (×2)", "O*": "O to 3 Ir"}, "along_the_path": {"before": {"eV_against_the_top_on_the_structures_mesh": -0.14, "parting_O1–O2_Å": 1.42, "bonded": "O to 1 Ir (×2)"}, "top": {"eV_against_the_top_on_the_structures_mesh": 0.0, "parting_O1–O2_Å": 1.73, "bonded": "O to 1 Ir (×2)"}, "after": {"eV_against_the_top_on_the_structures_mesh": -0.17, "parting_O1–O2_Å": 2.41, "bonded": "O to 1 Ir (×2)"}}, "at_the_top": {"bonds_to_the_slab_Å": {"O1–Ir(s)": [1.87], "O2–Ir(s)": [1.87]}, "bader_charge_e": -0.93, "bader_charges_e": {"O1": -0.46, "O2": -0.47}, "work_function_eV": {"the_layer_alone": 6.23, "with_it": 6.37}, "wavenumbers_cm-1": "333i 190 254 322 578 615", "to_the_nearest_spectators_Å": ["O1–C(l) 2.81", "O2–C(l) 2.86", "O1–C(l) 2.92"], "structure_Å": "O1 0.00 0.00 1.68; O2 0.91 -1.47 1.68; Ir(s) -0.10 0.47 -0.14; Ir(s) 1.22 -1.81 -0.13; C(l) 2.68 0.83 1.79; C(l) -0.32 -4.05 1.79; C(l) -2.91 0.10 1.78"}}, "doubts": ["The barrier to getting through the layer from the gas has no estimate here, and may be what limits this step."], "run_times": ["a search for a fragment's layers with the learned potential PET-MAD (136 atoms): 3,047 s on 16 vCPUs (AMD EPYC).", "anneals by molecular dynamics, and relaxations with a learned potential, and not DFT (112 atoms): 83 s on one shared H100.", "relaxations with a learned potential, and not DFT (112 atoms): 2 s on one shared H100.", "rev-vdW-DF2 relaxation of a slab in our DFT code, 5 runs (112 atoms): 79 to 209 s each on 16 vCPUs (AMD EPYC, Intel Xeon).", "rev-vdW-DF2 single point on a slab in our DFT code, with a search for lower electronic states, 3 runs (112 to 114 atoms): 47 to 781 s each on 16 vCPUs (AMD EPYC, Intel Xeon).", "a search for a fragment's poses with the learned potential PET-MAD (98 atoms): 191 s on 16 vCPUs (AMD EPYC).", "a search for a step's saddles with the learned potential PET-MAD, 2 runs (98 to 114 atoms): 664 to 1,796 s each on 16 vCPUs (AMD EPYC).", "a search for a fragment's poses among spectators with the learned potential PET-MAD (114 atoms): 336 s on 16 vCPUs (Intel Xeon).", "rev-vdW-DF2 search for a saddle and its ends in our DFT code, with the learned potential PET-MAD choosing the steps (114 atoms): 2,006 s on 16 vCPUs (Intel Xeon).", "r²SCAN+rVV10 single point on a slab in our DFT code, with a search for lower electronic states, 2 runs (112 to 114 atoms): 358 to 461 s each on 16 vCPUs (AMD EPYC, Intel Xeon).", "optB88-vdW single point on a slab in our DFT code, with a search for lower electronic states, 2 runs (112 to 114 atoms): 72 to 140 s each on 16 vCPUs (AMD EPYC, Intel Xeon).", "RPBE single point on a slab in our DFT code, with a search for lower electronic states, 2 runs (112 to 114 atoms): 49 to 174 s each on 16 vCPUs (AMD EPYC, Intel Xeon).", "rev-vdW-DF2 force constants of an adsorbate by finite differences in our DFT code (114 atoms): 1,189 s on 16 vCPUs (Intel Xeon)."]}